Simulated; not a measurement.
{"formula": "YScNi2Si4", "space_group": "Amm2", "property": "Bader charges", "method": {"name": "r²SCAN, with Bader's analysis of the density", "program": "our DFT code", "known_error": "In our tests on over 100 crystals, our DFT code's and VASP's mean charges of an element differed by 0.01 e in the median, and by about 0.3 e at most, in perchlorates, where our DFT code's match a calculation with all the electrons."}, "notes": ["Sites are numbered by element in the order of the structure's list, and are given only where an element's atoms differ by 0.05 e or more.", "A Bader charge is not an oxidation state: in a salt it's usually smaller, and in an alloy it also counts how the atoms share the space.", "Our own script averages the atoms' charges, and gives any maximum of the density on a bond between two like atoms of a non-metal or metalloid to those atoms.", "Electrons between the atoms, as in an electride, count as an atom's unless the density has a maximum there."], "structure": {"cell": {"a": 3.888, "b": 3.882, "c": 16.385}, "sites": [["Y", "2a", 0, 0, 0], ["Sc", "2b", 0.5, 0, 0.2099], ["Ni", "2a", 0, 0, 0.7803], ["Ni", "2b", 0.5, 0, 0.429], ["Si", "2a", 0, 0, 0.3534], ["Si", "2a", 0, 0, 0.6471], ["Si", "2b", 0.5, 0, 0.5671], ["Si", "2b", 0.5, 0, 0.8525]], "relaxed_in": "r²SCAN", "starting_structure": "a calculated one from the Open Quantum Materials Database"}, "values": {"mean_charges_e": {"Y": 1.68, "Sc": 1.61, "Ni": -1.11, "Si": -0.27}, "charges_of_unlike_sites_e": {"Ni1": -1.19, "Ni2": -1.03, "Si1": 0.21, "Si2": -0.68, "Si3": -0.79, "Si4": 0.2}, "mean_basin_volumes_Å3": {"Y": 14.3, "Sc": 11.3, "Ni": 15.2, "Si": 16.9}}, "ground_state": {"method": "r²SCAN", "program": "our DFT code", "energy_above_hull_meV_per_atom": 12, "magnetic_order": "none"}, "run_times": {"this_property": ["Our DFT code, r²SCAN single point with Bader charges (8 atoms, 720 k-points): 56 s on 4 vCPUs (AMD EPYC)."]}}